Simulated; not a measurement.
{"formula": "K2AuAlCl6", "space_group": "C2", "property": "Mössbauer parameters", "of": {"nucleus": "197Au"}, "method": {"name": "r²SCAN+rVV10", "program": "dft", "known_error": "Those of linear gold(I) were 11 to 38% too small, and those of square-planar gold(III) up to 1.9 mm/s off, most of all where the measured one is near zero."}, "notes": ["Spin–orbit coupling is left out, which can move the gradients at and beside Au. In our tests it moved some heavy elements' by next to nothing, and Bi's in Bi₂Se₃ by over half.", "The remaining notes are on the crystal's structure and ground state.", "In our tests on compounds of Rh, Ir, Pd, Pt or Au with oxygen or a halogen, the gap in r²SCAN+rVV10 was typically 30 to 50% narrower than HSE06's, which may itself be too wide.", "With spin–orbit coupling a gap in r²SCAN+rVV10 is usually too narrow, so it needn't be nearer the real one than the gap without."], "values": {"sites": {"Au": {"isomer_shift_mm_per_s": null, "quadrupole_splitting_mm_per_s": -4.49, "Vzz_1e21_V_per_m2": -42.3, "asymmetry": 0.0, "Vzz_axis": "towards a neighbouring Cl"}}}, "structure": {"cell": {"a": 11.263, "b": 5.786, "c": 9.309, "beta": 97.88}, "sites": [["K", "4c", 0.2387, 0, 0.2172], ["Au", "2a", 0, 0.4932, 0], ["Al", "2b", 0, 0.0496, 0.5], ["Cl", "4c", 0.0213, 0.8403, 0.6924], ["Cl", "4c", 0.1531, 0.2668, 0.4889], ["Cl", "4c", 0.1953, 0.4959, 0.1013]], "relaxed_in": "r²SCAN+rVV10", "starting_structure": "a calculated one from the Alexandria database"}, "ground_state": {"method": "r²SCAN+rVV10", "program": "dft", "energy_above_hull_meV_per_atom": 43, "magnetic_order": "none"}, "notes_on_the_results": {"notes": ["The parameters are for atoms at rest. Velocities are for the γ ray of 77.3 keV. The splitting has the sign of eQVzz, for the ground level's tabulated quadrupole moment Q of +547 mb (Stone, IAEA, INDC(NDS)-0833, 2021).", "At Au the isomer shift comes out as +1.10 mm/s.", "By Löwdin's projections in the DFT code, Au's d orbitals hold 9.69 electrons, and dxy + dx²−y² − (dxz + dyz)/2 − dz² is +0.29, with z along the axis of Vzz. These counts move charge from anions to cations, so they compare only between sites with like neighbours, and to about 0.03 electron. A positive imbalance makes Vzz more positive, but uneven p orbitals, which aren't counted, often outweigh it.", "The isomer shift is against a source in Pt, from the density at the nucleus by a straight line that is fitted to the measured shifts of 12 sites. It misses those by nearly a fifth of their range, so the shift isn't given as a value.", "The remaining notes are on the crystal's structure and ground state.", "The crystal's relaxation began in space group P1 with 10 atoms in the primitive cell, and ended within 0.03 Å of the higher symmetry of space group C2."]}, "run_times": {"this_property": ["r²SCAN+rVV10 single point with electric field gradients (10 atoms, 144 k-points): 73 s on 4 vCPUs (Intel Xeon).", "r²SCAN+rVV10 single point (10 atoms, 144 k-points): 30 s on 16 vCPUs (Intel Xeon).", "Together these used 13 vCPU-minutes."]}}